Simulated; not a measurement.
{"formula": "Ba2Ag2SbAs", "space_group": "P-6m2", "property": "refractive index and optical absorption", "method": {"name": "r²SCAN+rVV10 by independent particles, moved to HSE06's gap, without excitons, local fields, phonons or spin–orbit coupling", "program": "dft"}, "notes": ["The remaining notes are on the crystal's structure and ground state.", "With spin–orbit coupling a gap in r²SCAN+rVV10 is usually too narrow, so it needn't be nearer the real one than the gap without."], "caution": "Some of these results are doubtful; see the notes after them.", "values": {"refractive_index_at_589_nm": null, "onset_of_direct_absorption_at_1_per_μm_eV": null}, "structure": {"cell": {"a": 4.734, "c": 9.046}, "sites": [["Ba", "2g", 0, 0, 0.2408], ["Ag", "1c", "1/3", "2/3", 0], ["Ag", "1f", "2/3", "1/3", 0.5], ["Sb", "1d", "1/3", "2/3", 0.5], ["As", "1e", "2/3", "1/3", 0]], "relaxed_in": "r²SCAN+rVV10", "starting_structure": "a calculated one from the Open Quantum Materials Database"}, "ground_state": {"method": "r²SCAN+rVV10", "program": "dft", "energy_above_hull_meV_per_atom": 14, "magnetic_order": "none"}, "notes_on_the_results": {"notes": ["The unshifted direct gap is under 0.15 eV. The dipoles grow as one over that gap, and a shift doesn't shrink them, so the absorption near the edge can be far too high. So none of the figures in these notes is given as a value.", "Optical spectrum by independent particles, in the DFT code with r²SCAN+rVV10, without excitons, local fields, phonons or spin–orbit coupling. Every transition is moved up by 0.30 eV, which makes the least direct gap 0.45 eV, as in HSE06. That is also its band gap.", "The transition across r²SCAN+rVV10's least direct gap, at Γ, is allowed: its Kane energy 2|p|²/m is 2.44 eV, as a mean over polarisations (3.7 across c and 0.00 along c). That is summed over the 2 transitions within about 0.03 eV of the lowest.", "Averaged over polarisations, absorption reaches 1 per μm (10⁴ cm⁻¹) at 0.47 eV, which is 0.03 eV above the band gap of 0.45 eV, and 10 per μm at 1.69 eV. At 589 nm (2.10 eV) it is 19 per μm.", "Some polarisation reaches 1 per μm at 0.46 eV, and at 1.78 eV all of them do, a spread of 1.32 eV. By axis, it is first reached at 0.46 eV across c and 1.78 eV along c. In between, the strongest absorption falls back to 1.7 per μm, at 1.14 eV.", "Up to 7 eV, the mean ε₂, smoothed by 0.1 eV, has peaks of 1.5 at 0.6 eV, 20 at 2.6 eV and 9.6 at 4.4 eV.", "With the ions held, the mean permittivity is 12.26 in the static limit, for a long-wave index of 3.50 and a birefringence of 0.753. At 589 nm the mean refractive index is 4.75 (5.17 across c and 3.81 along c), with a birefringence of 1.357. That photon's energy lies above the direct gap, so the index there is the real part of a complex one, and can change fast with the wavelength. The mean index doesn't rise from 656 nm to 486, where it is 4.17 and 4.15, so it has no Abbe number.", "Sunlight (AM1.5G) offers 66.8 mA/cm² above the band gap of 0.45 eV, of which a film 500 nm thick on a mirror, with no reflection at its front, absorbs 58.3. With only the radiative loss of a perfect absorber with that gap, the film's efficiency would be 10.4%.", "The shift exceeds the gap that it corrects, so the strength of the absorption near the edge is uncertain. If p, d or f levels of Sb form a band edge, spin–orbit coupling mixes them, which can shrink the spread between polarisations.", "The remaining notes are on the crystal's structure and ground state.", "In r²SCAN+rVV10, a gap as narrow as this crystal's is often half the real one, or less."], "on_the_method": {"known_error": "Our tests don't cover a spectrum that fails its checks."}}, "run_times": {"this_property": ["HSE06 single point with band energies, 2 runs (6 atoms, 108 k-points): 18 s (bands at 3 k-points) and 30 s (bands at 2 k-points) on 16 vCPUs (AMD EPYC).", "r²SCAN+rVV10 single point with independent-particle optics (6 atoms, 256 k-points, 86 bands, k·p interpolation between the k-points): 48 s on 4 vCPUs (AMD EPYC).", "r²SCAN+rVV10 single point with independent-particle optics (6 atoms, 256 k-points, 1 k-point for the optics, 19 empty bands): 27 s on 4 vCPUs (AMD EPYC).", "Together these used 18 vCPU-minutes."]}}